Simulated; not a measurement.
{"formula": "La4Zn2Ga", "space_group": "R-3m", "property": "plasma frequency and Fermi velocity", "method": {"name": "r²SCAN", "program": "The DFT code and BoltzTraP2 26.3.1", "known_error": "In our tests on 28 metals, its plasma frequencies missed the measured ones by 13% in the median and were mostly too high, most of all in the magnets Fe and FeSn, at 1.7 and 2.6 times the measured."}, "notes": ["BoltzTraP2 interpolated the bands from 826 irreducible k-points. The sums over the Fermi surface are at 300 K, without spin–orbit coupling. The plasma frequency is Drude's, unscreened. All electrons are taken to have one mean free path λ, which isn't calculated. Correlations that make electrons heavier are left out."], "values": {"plasma_frequency_eV": 2.53, "rms_fermi_velocity_1e5_m_per_s": 2.93, "resistivity_times_mean_free_path_1e-16_ohm_m2": 24.3, "lowest_plasma_frequency_eV": 2.36, "highest_plasma_frequency_eV": 2.61, "resistivity_times_mean_free_path_along_best_axis_1e-16_ohm_m2": 22.7, "resistivity_times_mean_free_path_along_worst_axis_1e-16_ohm_m2": 28.4}, "structure": {"cell": {"a": 5.253, "c": 25.424}, "sites": [["La", "6c", 0, 0, 0.1281], ["La", "6c", 0, 0, 0.3801], ["Zn", "6c", 0, 0, 0.2525], ["Ga", "3a", 0, 0, 0]], "relaxed_in": "r²SCAN", "starting_structure": "a calculated one from the Alexandria database"}, "ground_state": {"method": "r²SCAN", "program": "dft", "energy_above_hull_meV_per_atom": 97, "magnetic_order": "none"}, "notes_on_the_results": {"notes": ["The plasma frequency is 2.61 eV in the ab plane and 2.36 along c, with a root mean square of 2.53. On their own k-mesh, these sums have 0.83 states per eV and atom at the Fermi level.", "The resistivity times λ is 22.7 × 10⁻¹⁶ Ω m² in the ab plane and 28.4 along c, with a harmonic mean of 24.3."]}, "run_times": {"this_property": ["r²SCAN single point with band energies (7 atoms, 256 k-points, bands at 48 k-points): 18 s on 4 vCPUs (Intel Xeon).", "r²SCAN single point with band energies, 6 runs (7 atoms, 256 k-points): from 9 s (bands at 132 k-points) to 21 s (bands at 826 k-points) on 16 vCPUs (AMD EPYC), summing to 81 s.", "BoltzTraP2, band interpolation and Boltzmann transport, 4 runs (7 atoms, 7 bands): from 4 s (48 irreducible k-points) to 7 s (826 irreducible k-points) on 4 vCPUs (AMD EPYC), summing to 19 s.", "Together these used 24 vCPU-minutes."]}}